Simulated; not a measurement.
{"material": "P4/mmm NbIr(110) on I4/mmm La₂BiO₂(103)", "family": "joints between two conductors", "design": {"substrate": "La2BiO2", "film": "NbIr", "fit": 1}, "method": "One abrupt interface between two stoichiometric slabs in vacuum, at 0 K, with the film strained to the substrate. Indices are on the axes of each space group's standard setting. Each crystal was relaxed beforehand in r²SCAN+rVV10 in VASP. The learned potential PET-MAD ranked its faces and endings, and with D3 chose the arrangement, and but for magnetic metals and some other magnets set the film's thinning and inner displacements and each slab's far face, which DFT holds as they are. r²SCAN+rVV10 in our DFT code (PAW, 480 eV, dipole correction) relaxed up to 6 Å on each side of the interface, and the same atoms of each slab alone, for up to three pairs of endings. The values are those of the pair with the highest work of separation less the cost of its two cuts, which is the potential's less what the bare slabs gain in DFT.", "check_against_measurements": {"summary": "The works were compared with published values for 30 pairs. The 6 pairs of solid elements, whose values rest on estimated surface energies, were 0.27 J/m² off (root mean square), but the 24 of a metal on a carbide, nitride or boride, mostly measured as liquid drops and then raised by 28% (the median by which the solid metals' calculated surface energies exceed their liquids' measured surface tensions), were 1.3 J/m² too high on average, and their differences hardly beat predicting none (1.15 against 1.26 J/m²). The work functions of 41 faces, nearly all of elements, were 0.31 eV off, and 0.11 eV too low on average. Works between other compounds, and the distance, are unchecked. About a fifth of the library was added after this comparison: most of its magnets, ordered alloys and semimetals, every crystal of over 24 atoms, and those with Pr, Nd or a noble gas.", "properties": {"work of separation": {"bar": "missed, with an error in a change of 1.18 J/m², against a bar of 0.45 and 1.44 for predicting no change", "least_change_taken_as_resolved": "1.45 J/m²"}, "contact potential": {"bar": "missed, with an error in a change of 0.41 eV, against a bar of 0.30 and 0.82 for predicting no change", "least_change_taken_as_resolved": "0.45 eV"}}}, "warnings": ["Nothing tests how far the two crystals would react in time, or whether this interface could be grown. Other faces, endings or oxygen contents can give very different values."], "substrate": {"formula": "La2BiO2", "space_group": "I4/mmm", "lattice_lengths_A": [4.058, 4.058, 14.129], "face": "(103)", "cells_in_the_ending": 1, "outer_planes_before_relaxing": "O, La₂Bi at 0.8 Å, O at 1.5 Å", "on_the_relaxed_bare_face": "each element's outermost atom lies at a depth of 0.0 Å for O, 0.5 Å for Bi and 0.7 Å for La", "bare_work_function_eV": 3.74}, "film": {"formula": "NbIr", "space_group": "P4/mmm", "lattice_lengths_A": [2.853, 2.853, 3.857], "face": "(110)", "cells_in_the_ending": 1, "outer_planes_before_relaxing": "NbIr, NbIr at 2.0 Å", "on_the_relaxed_bare_face": "each element's outermost atom lies at a depth of 0.0 Å for Nb and 0.2 Å for Ir", "note": "The lattice lengths are the unstrained crystal's, and the bare levels the strained film's.", "bare_work_function_eV": 4.59}, "fit": "5 cells of NbIr(110) on 2 of La₂BiO₂(103), with [1-10] along [010], in 75.7 Å² and 100 atoms; the film is strained by +0.6% and −3.3% in the plane and +1.1% along its normal", "values": {"work_of_separation_J_per_m2": 2.34, "shortest_distance_across_A": 2.0, "contact_potential_eV": 0.85}, "standard_errors": {}, "definitions": {"work_of_separation_J_per_m2": "The energy to part the interface into two relaxed slabs, with the film still strained.", "shortest_distance_across_A": "The shortest distance between an atom of the substrate and one of the film.", "contact_potential_eV": "The film's work function less the substrate's, on the bare faces that join."}, "search": ["the learned potential PET-MAD, with D3's dispersion, relaxed 32 placings, and has a work of separation of 2.38 J/m² for this one", "La₂BiO₂ ends, before relaxing and in one cell of its face, in O, La₂Bi at 0.8 Å, O at 1.5 Å", "NbIr ends, before relaxing and in one cell of its face, in NbIr, NbIr at 2.0 Å", "NbIr's (110) is (100) on the fcc-like axes that are often used for it"], "other_endings": [], "bonding": "shortest distance across 2.00 Å (Nb–O, the film's atom first); contacts within 1.17 times their covalent radii and 0.7 Å of both atoms' shortest: Nb–O 2.6 per nm² at 2.00 Å, Ir–Bi 5.3 per nm² at 2.83–3.19 Å, Nb–Bi 5.3 per nm² at 2.86–3.12 Å, Ir–La 4.0 per nm² at 3.13–3.53 Å, Nb–La 1.3 per nm² at 3.36 Å", "structure": {"cell_A": [[4.058, 0.0, 0.0], [0.0, 18.65, 0.0], [0.0, 0.0, 38.4]], "symbols": "O La Bi La O O La Bi La O O La Bi La O O La Bi La O O La Bi La O O La Bi La O O La Bi La O O La Bi La O Nb Ir Nb Ir Nb Ir Nb Ir Nb Ir Nb Ir Nb Ir Nb Ir Nb Ir Nb Ir Nb Ir Nb Ir Nb Ir Nb Ir Nb Ir Nb Ir Nb Ir Nb Ir Nb Ir Nb Ir Nb Ir Nb Ir Nb Ir Nb Ir Nb Ir Nb Ir Nb Ir Nb Ir Nb Ir Nb Ir", "substrate_atoms": 40, "positions_from_the_learned_potential_A": [[4.05, 3.77, 7.56], [4.05, 1.61, 8.44], [4.05, 7.67, 8.64], [2.02, 4.71, 8.22], [2.02, 2.52, 9.1], [4.06, 1.39, 10.71], [2.02, 8.44, 11.48], [4.05, 5.49, 11.2], [2.02, 2.3, 11.54], [4.06, 9.4, 12.25], [2.12, 8.01, 13.82], [2.23, 5.7, 14.48], [0.2, 2.67, 14.41], [0.1, 8.91, 14.6], [0.19, 6.63, 15.33], [2.38, 5.02, 16.74], [2.71, 2.7, 17.33], [3.52, 18.28, 18.33], [0.33, 5.79, 17.61], [0.71, 3.39, 18.21], [2.02, 13.1, 7.56], [2.02, 10.93, 8.44], [2.02, 17.0, 8.64], [4.05, 14.04, 8.22], [4.05, 11.84, 9.1], [2.03, 10.72, 10.71], [4.05, 17.77, 11.48], [2.02, 14.81, 11.2], [4.05, 11.62, 11.54], [2.03, 0.08, 12.25], [3.94, 17.38, 13.78], [3.8, 15.05, 14.39], [1.87, 11.96, 14.61], [1.92, 18.3, 14.52], [1.79, 16.02, 15.14], [3.67, 14.71, 16.72], [3.57, 12.54, 17.67], [1.45, 8.92, 18.38], [1.63, 15.73, 17.44], [1.53, 13.59, 18.32], [3.36, 3.31, 30.84], [1.31, 5.01, 30.68], [1.3, 3.13, 28.72], [3.33, 5.0, 28.71], [3.32, 3.16, 26.66], [1.29, 5.02, 26.66], [1.27, 3.13, 24.7], [3.3, 5.02, 24.63], [3.25, 3.15, 22.62], [1.23, 4.91, 22.58], [1.11, 3.27, 20.18], [3.22, 4.97, 20.59], [3.36, 7.04, 30.84], [1.31, 8.74, 30.68], [1.3, 6.86, 28.72], [3.33, 8.73, 28.71], [3.32, 6.89, 26.66], [1.29, 8.75, 26.66], [1.28, 6.87, 24.56], [3.33, 8.72, 24.63], [3.32, 6.89, 22.56], [1.34, 8.76, 22.51], [1.37, 6.78, 20.57], [3.41, 8.78, 20.53], [3.36, 10.78, 30.84], [1.31, 12.47, 30.68], [1.3, 10.59, 28.72], [3.33, 12.46, 28.71], [3.32, 10.62, 26.66], [1.29, 12.48, 26.66], [1.31, 10.61, 24.63], [3.35, 12.49, 24.64], [3.39, 10.58, 22.68], [1.37, 12.56, 22.65], [1.42, 10.75, 20.59], [3.44, 12.43, 20.71], [3.36, 14.5, 30.84], [1.31, 16.2, 30.68], [1.3, 14.32, 28.72], [3.33, 16.19, 28.71], [3.32, 14.35, 26.66], [1.29, 16.21, 26.66], [1.32, 14.37, 24.68], [3.34, 16.24, 24.59], [3.39, 14.41, 22.59], [1.33, 16.19, 22.47], [1.43, 14.07, 20.28], [3.35, 16.08, 20.48], [3.36, 18.24, 30.84], [1.31, 1.28, 30.68], [1.3, 18.05, 28.72], [3.33, 1.27, 28.71], [3.32, 18.08, 26.66], [1.29, 1.29, 26.66], [1.29, 18.08, 24.52], [3.3, 1.27, 24.59], [3.35, 18.09, 22.48], [1.22, 1.34, 22.47], [1.38, 18.06, 20.44], [3.16, 1.48, 20.51]], "relaxed_positions_A": [[4.05, 3.77, 7.56], [4.05, 1.61, 8.44], [4.05, 7.67, 8.64], [2.02, 4.71, 8.22], [2.02, 2.52, 9.1], [4.06, 1.39, 10.71], [2.02, 8.44, 11.48], [4.05, 5.49, 11.2], [2.02, 2.3, 11.54], [4.06, 9.4, 12.25], [2.11, 8.0, 13.82], [2.23, 5.68, 14.45], [0.21, 2.67, 14.39], [0.09, 8.91, 14.6], [0.18, 6.62, 15.34], [2.36, 5.02, 16.73], [2.65, 2.7, 17.21], [3.53, 18.3, 18.42], [0.31, 5.8, 17.61], [0.67, 3.39, 18.18], [2.02, 13.1, 7.56], [2.02, 10.93, 8.44], [2.02, 17.0, 8.64], [4.05, 14.04, 8.22], [4.05, 11.84, 9.1], [2.03, 10.72, 10.71], [4.05, 17.77, 11.48], [2.02, 14.81, 11.2], [4.05, 11.62, 11.54], [2.03, 0.08, 12.25], [3.95, 17.38, 13.77], [3.82, 15.04, 14.38], [1.86, 11.96, 14.62], [1.95, 18.33, 14.51], [1.8, 16.04, 15.14], [3.68, 14.71, 16.7], [3.56, 12.54, 17.63], [1.4, 8.92, 18.46], [1.64, 15.74, 17.44], [1.52, 13.57, 18.3], [3.35, 3.29, 30.88], [1.3, 4.98, 30.73], [1.3, 3.1, 28.77], [3.33, 4.98, 28.76], [3.32, 3.14, 26.71], [1.29, 4.99, 26.71], [1.27, 3.1, 24.79], [3.3, 4.99, 24.66], [3.25, 3.1, 22.65], [1.22, 4.79, 22.61], [1.08, 3.22, 20.13], [3.22, 4.92, 20.65], [3.35, 7.02, 30.88], [1.3, 8.71, 30.73], [1.3, 6.83, 28.77], [3.33, 8.71, 28.76], [3.32, 6.87, 26.71], [1.29, 8.72, 26.71], [1.28, 6.84, 24.54], [3.33, 8.7, 24.65], [3.31, 6.84, 22.57], [1.32, 8.73, 22.54], [1.32, 6.73, 20.68], [3.36, 8.73, 20.54], [3.35, 10.75, 30.88], [1.3, 12.44, 30.73], [1.3, 10.56, 28.77], [3.33, 12.44, 28.76], [3.32, 10.6, 26.71], [1.29, 12.45, 26.71], [1.3, 10.58, 24.59], [3.34, 12.46, 24.68], [3.36, 10.56, 22.65], [1.35, 12.65, 22.67], [1.37, 10.8, 20.69], [3.41, 12.47, 20.75], [3.35, 14.48, 30.88], [1.3, 16.17, 30.73], [1.3, 14.29, 28.77], [3.33, 16.17, 28.76], [3.32, 14.33, 26.71], [1.29, 16.18, 26.71], [1.31, 14.35, 24.81], [3.33, 16.22, 24.63], [3.38, 14.39, 22.68], [1.33, 16.11, 22.54], [1.4, 14.1, 20.23], [3.35, 15.91, 20.53], [3.35, 18.21, 30.88], [1.3, 1.25, 30.73], [1.3, 18.02, 28.77], [3.33, 1.25, 28.76], [3.32, 18.06, 26.71], [1.29, 1.26, 26.71], [1.28, 18.05, 24.48], [3.3, 1.24, 24.62], [3.34, 18.06, 22.51], [1.22, 1.38, 22.51], [1.36, 18.0, 20.55], [3.12, 1.51, 20.52]], "largest_force_eV_per_A": 0.057}, "run_times": ["structure search with the learned potential PET-MAD and D3 (100 atoms): 189 s on 16 vCPUs (Intel Xeon).", "r²SCAN+rVV10 relaxation of a slab in our DFT code, 3 runs (40 to 100 atoms): 111 to 339 s each on 16 vCPUs (Intel Xeon).", "r²SCAN+rVV10 single point of a slab in our DFT code, 3 runs (40 to 100 atoms): 46 to 251 s each on 16 vCPUs (Intel Xeon)."]}